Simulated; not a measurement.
{"material": "amorphous HfSiO₄", "defect": "Ta in place of Hf", "method": "These results are calculated by density functional theory, in the hybrid HSE06 unless a key names another functional. The film is modelled by 6 periodic cells, with no surface, which were chosen from 8 for a low energy, a wide gap and few dangling bonds. First the learned potential PET-MAD-S 1.6 quenched them from the melt at about 70 K/ps, with springs to keep hot anions from pairing. r²SCAN then aged each by keeping whichever of over 100 local disturbances lowered it, and r²SCAN+rVV10 relaxed it to zero stress. Plain r²SCAN then relaxed its atoms once more. Each site is a random Hf atom of a cell. The film only relaxes about the defect, and isn't melted or annealed with it, so an impurity that was there during growth may be bonded otherwise. Our plane-wave PAW DFT code relaxed each charge at fixed volume and spin, first in r²SCAN (500 eV) from distorted starts and from the neighbouring charges' structures, and then in HSE06 (450 eV) from the best of those, at Γ. Spin–orbit coupling and zero-point motion are left out. Charged cells have Kumagai and Oba's correction, and vertical levels that of Gake et al., both in our own code, with the film's dielectric constants from perturbation theory in r²SCAN, at Γ in one to three of its cells.", "known_error": "In our tests, mostly on vacancies, H and main-group guests in oxides and nitrides, a site's thermodynamic level in HSE06 moved by 0.05 eV in VASP at the same structures (root mean square), by 0.2 in a cell four times as large, and by 0.2 with 60% more starts, which moved a mean of six sites by 0.1. Most hardly moved, and a few by 1 eV or more. Those starts moved HSE06's vertical levels by 0.4 eV, and formation energies in both HSE06 and r²SCAN by 0.2, apart from two sites in Si₃N₄. Where we compared them, HSE06's gaps of such cells lay from about 1.5 eV under measured ones (SiO₂ and AlN) to about 1 over (Nb₂O₅), so whether a level near an edge is in a real film's gap isn't settled.", "check_against_measurements": "In HSE06, eleven vertical levels in amorphous oxides were 0.9 eV from measured absorption, photoemission and detrapping energies (root mean square), which misses our bar of 0.6, though an absorption also has the attraction that these leave out. The error in a change was 1.2 eV, against 2.1 for predicting none. HSE06's thermodynamic levels in two silicate glasses failed against redox potentials in melts: under 80% of pairs were in order, and changes were worse than predicting none. A melt compensates each charge and these cells don't, and the errors follow the defect's charge, by about 1 eV for each unit.", "definitions": "A level is the Fermi level at which two relaxed charges are equal in energy, whatever barrier lies between them. A vertical level keeps the atoms of its first charge, and has no attraction between electron and hole. Each method's edges are its own highest filled and lowest empty levels of the same cell with nothing added. They can be tail states, and they and the film's own traps can lie on the miscoordinated atoms that a fast quench leaves. U is the level at which a charge gains an electron less that at which it loses one. It is given only at sites where every carrier is on or beside the defect, and the spin on the Ta changes in both steps with no bond between anions made or broken, so its mean needn't be the difference of the mean levels. A carrier counts as spread if under about half of it lies in a sphere of 15 atoms' volume. So small a cell can't hold a shallow, hydrogen-like state. A state with no unpaired electron is spin-restricted. Each method has its own state of each charge, which is the lowest that it found, except that one with a spread carrier has to be 0.7 eV lower to count, and one with a carrier trapped elsewhere 0.5 eV. Charges that weren't tried can be lower, as the film itself can trap further carriers. A bond is any contact within 0.45 Å of the covalent radii's sum that no third atom bridges at over 80°. Formation energies have the Fermi level at the method's own valence edge, and exchange atoms with bcc Ta and hcp Hf. They leave out what the glass itself gained, where undoing the defect shows a gain. If the Ta held all the change, its formal valence would be the charge plus 4.", "charges_tried": ["+1", "0", "−1"], "sites": 6, "levels": [{"charges": "+1/0", "above_valence_edge_in_hse06_ev": {"mean": 4.52, "standard_deviation": 0.43, "sites": 6}, "below_conduction_edge_in_hse06_ev": {"mean": 1.42, "standard_deviation": 0.41, "sites": 6}, "above_valence_edge_by_site_in_hse06_ev": [3.99, 4.17, 5.16, 4.69, 4.36, 4.76], "above_valence_edge_in_r2scan_ev": {"mean": 3.72, "standard_deviation": 0.42, "sites": 6}}, {"charges": "0/−1", "above_valence_edge_in_hse06_ev": {"mean": 5.06, "standard_deviation": 0.34, "sites": 6}, "below_conduction_edge_in_hse06_ev": {"mean": 0.88, "standard_deviation": 0.3, "sites": 6}, "above_valence_edge_by_site_in_hse06_ev": [4.89, 5.04, 5.42, 5.52, 4.79, 4.7], "above_valence_edge_in_r2scan_ev": {"mean": 4.21, "standard_deviation": 0.29, "sites": 6}}, {"charges": "+1/−1", "above_valence_edge_in_hse06_ev": {"mean": 4.79, "standard_deviation": 0.33, "sites": 6}, "below_conduction_edge_in_hse06_ev": {"mean": 1.15, "standard_deviation": 0.3, "sites": 6}, "above_valence_edge_by_site_in_hse06_ev": [4.44, 4.61, 5.29, 5.1, 4.58, 4.73], "above_valence_edge_in_r2scan_ev": {"mean": 3.96, "standard_deviation": 0.31, "sites": 6}}], "vertical_levels": [{"from_charge": "+1", "to_charge": "0", "above_valence_edge_in_hse06_ev": {"mean": 5.47, "standard_deviation": 0.21, "sites": 3}, "below_conduction_edge_in_hse06_ev": {"mean": 0.47, "standard_deviation": 0.25, "sites": 3}, "above_valence_edge_by_site_in_hse06_ev": [5.43, 5.28, null, null, 5.69, null], "notes_on_hse06": ["At 3 of the 6 sites there is no value, as a carrier lay away from the defect, the orbital nearest the gap wasn't the defect's, the changed state wasn't found on it, or a calculation failed. The mean leaves such sites out."]}, {"from_charge": "0", "to_charge": "+1", "above_valence_edge_in_hse06_ev": {"mean": 3.03, "standard_deviation": 0.51, "sites": 6}, "below_conduction_edge_in_hse06_ev": {"mean": 2.91, "standard_deviation": 0.49, "sites": 6}, "above_valence_edge_by_site_in_hse06_ev": [2.65, 2.58, 3.78, 3.42, 2.58, 3.19]}, {"from_charge": "0", "to_charge": "−1", "above_valence_edge_in_hse06_ev": {"mean": 6.1, "standard_deviation": 0.08, "sites": 3}, "below_conduction_edge_in_hse06_ev": {"mean": -0.16, "standard_deviation": 0.05, "sites": 3}, "above_valence_edge_by_site_in_hse06_ev": [6.0, 6.15, null, null, 6.14, null], "notes_on_hse06": ["At 3 of the 6 sites it lies within the conduction band.", "At 3 of the 6 sites there is no value, as a carrier lay away from the defect, the orbital nearest the gap wasn't the defect's, the changed state wasn't found on it, or a calculation failed. The mean leaves such sites out."]}, {"from_charge": "−1", "to_charge": "0", "above_valence_edge_in_hse06_ev": {"mean": 3.29, "standard_deviation": 1.07, "sites": 6}, "below_conduction_edge_in_hse06_ev": {"mean": 2.65, "standard_deviation": 1.1, "sites": 6}, "above_valence_edge_by_site_in_hse06_ev": [3.74, 4.0, 1.19, 4.0, 3.54, 3.25]}], "u_by_charge_in_hse06_ev": {"0": {"mean": 0.54, "standard_deviation": 0.39, "sites": 6}}, "states_in_hse06": [{"charge": "+1", "sites_where_it_is_the_lowest_of_the_charges_tried_somewhere_in_the_gap": 6, "sites_by_unpaired_electrons": {"0": 6}, "bonds_of_the_added_Ta": {"O": {"mean_number": 6.2, "mean_length_angstrom": 2.02}}, "formation_energy_in_r2scan_ev": {"mean": -0.35, "standard_deviation": 0.53, "sites": 6}}, {"charge": "0", "sites_by_where_its_carriers_lie": {"on or beside the defect": 6}, "sites_where_it_is_the_lowest_of_the_charges_tried_somewhere_in_the_gap": 5, "sites_by_unpaired_electrons": {"1": 6}, "sites_by_element_with_most_spin": {"Ta": 6}, "spin_on_the_added_Ta_where_the_state_has_unpaired_electrons": {"mean": 0.64, "standard_deviation": 0.08, "sites": 6}, "bonds_of_the_added_Ta": {"O": {"mean_number": 6.2, "mean_length_angstrom": 2.08}}, "formation_energy_in_r2scan_ev": {"mean": 3.36, "standard_deviation": 0.19, "sites": 6}}, {"charge": "−1", "sites_by_where_its_carriers_lie": {"on or beside the defect": 6}, "sites_where_it_is_the_lowest_of_the_charges_tried_somewhere_in_the_gap": 6, "sites_by_unpaired_electrons": {"0": 5, "2": 1}, "sites_by_element_with_most_spin": {"Ta": 1}, "spin_on_the_added_Ta_where_the_state_has_unpaired_electrons": {"mean": 1.36, "sites": 1}, "bonds_of_the_added_Ta": {"O": {"mean_number": 5.8, "mean_length_angstrom": 2.11}, "Si": {"mean_number": 0.2, "mean_length_angstrom": 2.89}}, "formation_energy_in_r2scan_ev": {"mean": 7.57, "standard_deviation": 0.34, "sites": 6}}], "film": {"cells": 6, "atoms_in_a_cell": {"Hf": 18, "O": 72, "Si": 18}, "atoms_of_all_its_cells_by_number_of_bonds_in_r2scan": {"Hf": {"5": 20, "6": 59, "7": 25, "8": 4}, "O": {"2": 219, "3": 196, "4": 17}, "Si": {"4": 107, "5": 1}}, "density_in_r2scan_rvv10_g_per_cm3": 5.42, "static_dielectric_constant_in_r2scan": 9.19, "electronic_dielectric_constant_in_r2scan": 3.09, "gap_in_hse06_ev": 5.94, "gap_in_r2scan_ev": 4.77, "cells_found_to_trap_one_hole_stably_with_nothing_added_in_hse06": "6 of 6", "level_of_that_hole_above_valence_edge_in_hse06_ev": {"mean": 0.82, "standard_deviation": 0.19, "sites": 6}, "cells_found_to_trap_one_electron_stably_with_nothing_added_in_hse06": "6 of 6", "level_of_that_electron_above_valence_edge_in_hse06_ev": {"mean": 5.36, "standard_deviation": 0.13, "sites": 6}}, "run_times": ["a batch of r²SCAN relaxations in our DFT code, 69 runs (108 atoms): 13 to 772 s each on 16 vCPUs (AMD EPYC).", "a batch of HSE06 relaxations in our DFT code, 30 runs (108 atoms): 49 to 489 s each on 16 vCPUs (AMD EPYC).", "a batch of HSE06 single points in our DFT code, 6 runs (108 atoms): 234 to 499 s each on 16 vCPUs (AMD EPYC)."]}